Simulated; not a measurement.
{"formula": "CuAg7", "space_group": "R-3m", "property": "plasma frequency and Fermi velocity", "method": {"name": "r²SCAN", "program": "The DFT code and BoltzTraP2 26.3.1", "known_error": "In our tests on 28 metals, its plasma frequencies missed the measured ones by 13% in the median and were mostly too high, most of all in the magnets Fe and FeSn, at 1.7 and 2.6 times the measured."}, "notes": ["BoltzTraP2 interpolated the bands from 391 irreducible k-points. The sums over the Fermi surface are at 300 K, without spin–orbit coupling. The plasma frequency is Drude's, unscreened. All electrons are taken to have one mean free path λ, which isn't calculated. Correlations that make electrons heavier are left out."], "values": {"plasma_frequency_eV": 8.84, "rms_fermi_velocity_1e5_m_per_s": 13.8, "resistivity_times_mean_free_path_1e-16_ohm_m2": 8.87, "lowest_plasma_frequency_eV": 8.26, "highest_plasma_frequency_eV": 9.11, "resistivity_times_mean_free_path_along_best_axis_1e-16_ohm_m2": 8.16, "resistivity_times_mean_free_path_along_worst_axis_1e-16_ohm_m2": 10.7}, "structure": {"cell": {"a": 2.878, "c": 55.514}, "sites": [["Cu", "3a", 0, 0, 0], ["Ag", "3b", 0, 0, 0.5], ["Ag", "6c", 0, 0, 0.1237], ["Ag", "6c", 0, 0, 0.2526], ["Ag", "6c", 0, 0, 0.3711]], "relaxed_in": "r²SCAN", "starting_structure": "a calculated one from the Open Quantum Materials Database"}, "ground_state": {"method": "r²SCAN", "program": "dft", "energy_above_hull_meV_per_atom": 43, "magnetic_order": "none"}, "notes_on_the_results": {"notes": ["The plasma frequency is 9.11 eV in the ab plane and 8.26 along c, with a root mean square of 8.84. On their own k-mesh, these sums have 0.26 states per eV and atom at the Fermi level.", "The resistivity times λ is 8.16 × 10⁻¹⁶ Ω m² in the ab plane and 10.7 along c, with a harmonic mean of 8.87.", "The remaining notes are on the crystal's structure and ground state.", "Another structure of this formula, one from OQMD in space group P4/mmm, lies 10 meV per atom below the crystal."]}, "run_times": {"this_property": ["r²SCAN single point with band energies (8 atoms, 400 k-points, bands at 60 k-points): 21 s on 4 vCPUs (Intel Xeon).", "r²SCAN single point with band energies, 4 runs (8 atoms, 400 k-points): from 10 s (bands at 169 k-points) to 22 s (bands at 320 k-points) on 16 vCPUs (Intel Xeon), summing to 57 s.", "BoltzTraP2, band interpolation and Boltzmann transport, 3 runs (8 atoms, 8 bands): from 11 s (391 irreducible k-points) to 27 s (60 irreducible k-points) on 4 vCPUs, summing to 58 s.", "Together these used 20 vCPU-minutes."]}}